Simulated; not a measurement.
{"about": "The threshold displacement energy is the least kinetic energy that one atom of a crystal has to be given for a defect to be left behind. It decides which ions and electrons damage the crystal in plasma etching, ion implantation and electron microscopy, and it depends strongly on the direction of the kick.", "case": "Al, bonded to 6 F, in AlF3 (α-AlF₃ structure), kicked in one direction (about 3° off the line of one of its bonds, towards that neighbour, 3° from pointing at a bonded neighbour)", "series": ["Displacing Al, bonded to 6 F, in AlF3 (α-AlF₃ structure), as the kick's direction (indexed in hexagonal axes) changes", "Displacing an atom A, bonded to 6 X, in crystals AX3 of the α-AlF₃ structure, with the kick's direction fixed (about 3° off the line of one of its bonds, towards that neighbour, 3° from pointing at a bonded neighbour), as the crystal changes"], "method": "Born–Oppenheimer molecular dynamics in r²SCAN, in VASP (plane waves to 450 eV, the PAW files Al_GW, F_GW_new, the Γ point alone, no spin, and Gaussian smearing of 0.1 eV), in a cell of 176 atoms at the lattice constants of r²SCAN. One atom of the relaxed crystal is given the kick, and our own velocity Verlet integrator moves the atoms on VASP's forces. Friction on the half of the atoms that lie farthest from the kick stands in for the rest of the crystal. A trajectory ends once every atom is back on a site of its own element, though not necessarily its first one, or once the damage has stopped changing. What is left is then relaxed, and counts as damage if an atom is still out of place and the cell lies over 0.5 eV above the perfect one. The kick is raised in strides of 20%, or more while no atom gets far, and the first stride that leaves damage is halved. Where an atom first went over 1.8 bonds and came back, at under two thirds of the threshold, the kicks 9.5% on either side are tried too.", "limits": "The nuclei are classical and start at rest, with no thermal or zero-point motion, which would blur the threshold. The electrons stay in their lowest state without spin, so excited states and doping play no part. The cell as a whole is neutral, though a vacancy and an interstitial in it can take opposite charges. Damage counts as lasting if it's still there at the end, however small the barrier to its healing, so much of it may not survive at room temperature. A stronger kick doesn't always leave more damage, and a narrow window of damage can be missed between the kicks that were tried, or below them.", "tests_of_the_method": "The cell's size, the friction and the rules for ending a trajectory were tested without DFT, on 180 thresholds in eight classical models of Si, diamond, SiC, GaN, CdTe, quartz and MgO, against longer runs in cells of about 4,000 atoms with no friction, and with the damage relaxed in both. Of the thresholds for any damage, 60% were the same and 86% within 20%, but 8% differed by over a factor of 1.5, and those for a vacancy and an interstitial did about as well. In the same models a search in steps of 9.5% found a lower window of damage in a tenth of the cases, a median 30% lower. The PAW files' errors at short range are from two free atoms' energy in r²SCAN, in VASP at 400 eV, less that with all electrons, in PySCF. Of 24 relaxed vacancy–interstitial pairs that were drawn at random (in Al2O3, AlN, GaAs, Ge, MgO, Si3N4, SiC, SiGe, SiO2), and run for 0.5 ps at about 250 K, 24 lasted. ", "lab_check": "In crystals of this sort these thresholds haven't been checked against measurements. In oxides, the same method's least thresholds for O came out 60% and 72% under two measured ones.", "crystal_in_r²SCAN": {"name": "AlF3 (α-AlF₃ structure)", "axes_in_which_directions_are_indexed_Å": {"a": [4.844, 0.0, 0.0], "b": [-2.422, 4.195, 0.0], "c": [0.0, 0.0, 12.475]}, "volume_per_atom_Å³": 10.56, "masses_Da": {"Al": 26.98, "F": 19.0}, "shortest_distance_between_the_supercell's_images_Å": 12.9, "the_struck_atom's_bonds_Å": {"F": [1.8, 1.8, 1.8, 1.8, 1.8, 1.8]}, "the_struck_atom's_Bader_charge": 2.58, "mean_Bader_charges": {"Al": 2.58, "F": -0.86}}, "direction": {"name": "about 3° off the line of one of its bonds, towards that neighbour, 3° from pointing at a bonded neighbour", "unit_vector": [-0.288, -0.796, -0.532], "atoms_near_its_line": [{"element": "F", "ahead_Å": 0.11, "aside_Å": 1.8}, {"element": "F", "ahead_Å": 1.8, "aside_Å": 0.11}, {"element": "Al", "ahead_Å": 3.33, "aside_Å": 1.02}, {"element": "F", "ahead_Å": 3.93, "aside_Å": 1.3}, {"element": "F", "ahead_Å": 4.05, "aside_Å": 1.24}]}, "threshold_displacement_energy_in_r²SCAN": {"for_any_lasting_damage": {"eV": 77.5, "between_eV": [74.0, 81.0]}, "for_a_vacancy_and_an_interstitial": {"eV": 77.5, "between_eV": [74.0, 81.0]}, "about": "Each is the middle of the two kicks that it lies between. The second needs an empty site: one that is left over when as many sites as possible are each given an atom of their own, within 0.8 of their shortest bond, or 0.65 for an atom of another element that has a nearer site. In this open network, an atom with up to four neighbours also fills its first site while it keeps half of them, and has no bond to its own element. And a left-over site with up to four neighbours counts as empty only if the changes in all the atoms' coordination numbers, taken without sign and with 2 more for each bond between anions, add up to more than its own number of neighbours. Otherwise the network is taken to have only switched bonds. The second is usually sought up to three times the first, or 153 eV. The first also counts switched bonds and swapped atoms, if they cost over 0.5 eV. Either counts damage among any of the crystal's elements, and not only the struck one."}, "kicks_tried_in_r²SCAN": [{"kick_eV": 11.9, "outcome": "no damage: the crystal healed", "farthest_move_of_the_struck_atom_Å": 0.72, "most_kinetic_energy_of_another_atom_eV": 6.6, "fs": 91, "steps": 38, "drift_in_energy_as_percent_of_the_kick": 0.9}, {"kick_eV": 17.2, "outcome": "no damage: the crystal healed", "farthest_move_of_the_struck_atom_Å": 0.81, "most_kinetic_energy_of_another_atom_eV": 10.2, "fs": 117, "steps": 51, "drift_in_energy_as_percent_of_the_kick": 0.7}, {"kick_eV": 20.6, "outcome": "no damage: the crystal healed", "farthest_move_of_the_struck_atom_Å": 0.86, "most_kinetic_energy_of_another_atom_eV": 12.4, "fs": 117, "steps": 54, "drift_in_energy_as_percent_of_the_kick": 0.0}, {"kick_eV": 24.8, "outcome": "no damage: the crystal healed", "farthest_move_of_the_struck_atom_Å": 0.91, "most_kinetic_energy_of_another_atom_eV": 15.6, "fs": 121, "steps": 59, "drift_in_energy_as_percent_of_the_kick": 1.1}, {"kick_eV": 29.7, "outcome": "no damage: the crystal healed", "farthest_move_of_the_struck_atom_Å": 0.97, "most_kinetic_energy_of_another_atom_eV": 19.0, "fs": 135, "steps": 67, "drift_in_energy_as_percent_of_the_kick": 0.8}, {"kick_eV": 35.7, "outcome": "no damage: the crystal healed", "farthest_move_of_the_struck_atom_Å": 1.04, "most_kinetic_energy_of_another_atom_eV": 23.7, "fs": 148, "steps": 75, "drift_in_energy_as_percent_of_the_kick": -0.2}, {"kick_eV": 42.8, "outcome": "no damage: the crystal healed", "farthest_move_of_the_struck_atom_Å": 1.11, "most_kinetic_energy_of_another_atom_eV": 28.8, "fs": 307, "steps": 127, "drift_in_energy_as_percent_of_the_kick": -0.1}, {"kick_eV": 51.4, "outcome": "no damage: the crystal healed", "farthest_move_of_the_struck_atom_Å": 1.21, "most_kinetic_energy_of_another_atom_eV": 35.7, "fs": 281, "steps": 132, "drift_in_energy_as_percent_of_the_kick": -0.4}, {"kick_eV": 61.6, "outcome": "no damage: the crystal healed as it was relaxed", "farthest_move_of_the_struck_atom_Å": 1.32, "most_kinetic_energy_of_another_atom_eV": 43.5, "fs": 392, "steps": 156, "drift_in_energy_as_percent_of_the_kick": -0.3}, {"kick_eV": 74.0, "outcome": "no damage: the crystal healed, after 4 F atoms had changed places", "farthest_move_of_the_struck_atom_Å": 1.49, "most_kinetic_energy_of_another_atom_eV": 53.7, "fs": 477, "steps": 196, "drift_in_energy_as_percent_of_the_kick": -0.4}, {"kick_eV": 81.0, "outcome": "damage (empty sites: 1 F; atoms between sites or sharing one: 1 F; atoms that are shifted, but keep their neighbours: 1 F)", "farthest_move_of_the_struck_atom_Å": 1.63, "most_kinetic_energy_of_another_atom_eV": 59.2, "stored_energy_eV": 5.59, "fs": 598, "steps": 238, "drift_in_energy_as_percent_of_the_kick": 0.3}, {"kick_eV": 88.7, "outcome": "damage (empty sites: 1 F; atoms between sites or sharing one: 1 F; atoms that are shifted, but keep their neighbours: 1 F)", "farthest_move_of_the_struck_atom_Å": 1.79, "most_kinetic_energy_of_another_atom_eV": 65.2, "stored_energy_eV": 5.59, "fs": 671, "steps": 262, "drift_in_energy_as_percent_of_the_kick": -0.7}], "course_of_the_weakest_damaging_kick_in_r²SCAN": {"kick_eV": 81.0, "columns": ["fs", "the struck atom's distance from its site, Å", "its kinetic energy, eV", "the cell's potential energy, eV"], "rows": [[3.28, 0.76, 58.62, 20.29], [4.76, 1.01, 21.78, 36.63], [7.33, 1.19, 2.95, 17.96], [10.65, 1.29, 1.86, 27.71], [16.24, 1.4, 1.32, 27.06], [24.17, 1.5, 0.79, 33.79], [36.23, 1.6, 0.2, 36.13], [54.2, 1.57, 0.24, 45.77], [80.32, 1.19, 0.78, 43.07], [120.49, 0.56, 0.57, 39.39], [180.93, 0.46, 0.84, 33.37], [271.35, 0.17, 0.17, 28.6], [406.85, 0.61, 0.06, 18.04]], "highest_potential_energy": {"eV": 50.2, "as_percent_of_the_kick": 62, "fs": 68.6, "the_struck_atom's_distance_from_its_site_Å": 1.35}, "most_kinetic_energy_of_another_atom": {"element": "F", "eV": 59.23, "fs": 6.9}, "closest_approaches_Å": {"Al–Al": 2.44, "Al–F": 0.96, "F–F": 1.2}, "error_of_the_PAW_files_for_two_free_atoms_that_close_as_percent_of_the_kick": {"Al–F": -4.1, "F–F": 0.2}}, "what_it_leaves_in_r²SCAN": {"kick_eV": 81.0, "the_struck_atom_ends": "on its own site, 0.3 Å from its start", "empty_sites": [{"element": "F", "from_the_struck_atom's_site_Å": 1.8}], "atoms_out_of_place": 2, "those_atoms": [{"atom": "another F (number 109)", "moved_Å": 1.75, "nearest_site": "F", "from_that_site_Å": 1.34, "from_the_nearest_empty_site_or_its_periodic_image_Å": 6.61, "neighbours_Å": [["Al", 1.78]]}, {"atom": "another F (number 59)", "moved_Å": 0.88, "nearest_site": "F", "from_that_site_Å": 0.88, "from_the_nearest_empty_site_or_its_periodic_image_Å": 7.22, "neighbours_Å": [["Al", 1.72], ["Al", 1.85]], "note": "It keeps the neighbours that it started with."}], "atoms_that_took_a_like_atom's_site": 5, "stored_energy_eV": 5.59, "stored_as_percent_of_the_kick": 7}, "energies_by_method": {"about": "Single points in VASP, without spin, on the r²SCAN structures from the kick of 81.0 eV, each less the perfect cell's energy in the same method. They show how far the methods agree on the energies behind the threshold, and aren't thresholds themselves.", "potential_energy_of_its_highest_frame": {"r²SCAN": {"eV": 50.2}, "PBEsol": {"eV": 47.31, "percent_over_r²SCAN": -5.7}, "RPBE": {"eV": 49.07, "percent_over_r²SCAN": -2.2}, "HSE06": {"eV": 50.56, "percent_over_r²SCAN": 0.7}, "with_other_settings": {"r²SCAN on four k-points": {"eV": 50.2, "percent_over_r²SCAN": 0.0}, "r²SCAN at 900 eV, with the PAW files Al_GW, F_h_GW": {"eV": 50.17, "percent_over_r²SCAN": -0.1}}, "the_methods_agree_on_its_sign": true}, "energy_stored_in_the_relaxed_damage": {"r²SCAN": {"eV": 5.59}, "PBEsol": {"eV": 5.42, "percent_over_r²SCAN": -3.1}, "RPBE": {"eV": 5.75, "percent_over_r²SCAN": 2.8}, "HSE06": {"eV": 5.64, "percent_over_r²SCAN": 0.9}, "with_other_settings": {"r²SCAN on four k-points": {"eV": 5.59, "percent_over_r²SCAN": 0.0}, "r²SCAN at 900 eV, with the PAW files Al_GW, F_h_GW": {"eV": 5.62, "percent_over_r²SCAN": 0.5}}, "the_methods_agree_on_its_sign": true}, "spin": "In r²SCAN, a start from parallel moments on the atoms around the damage finds no lower state with spin."}, "projectiles_from_r²SCAN's_threshold_for_any_damage": {"about": "The least energy with which each could hand a free atom of this element 77.5 eV, in one head-on collision. These aren't a real ion's thresholds: it loses energy on its way in and pushes on several atoms at once, but in a compound can hand on more by way of another element's atom.", "ions_eV": {"H": 558.0, "He": 172.0, "B": 94.9, "F": 79.9, "Ar": 80.5, "As": 99.5, "Xe": 137.0}, "electron_keV": 600.0}, "doubts": ["Some of these results are doubtful; see the notes after them."], "structures": {"about": "Lengths are in Å, positions are Cartesian, and atoms are counted from 0.", "primitive_cell": {"symbols": ["Al", "Al", "F", "F", "F", "F", "F", "F"], "cell": [[2.422, 1.3984, 4.1584], [-2.422, 1.3984, 4.1584], [0.0, -2.7967, 4.1584]], "positions": [[0.0, 0.0, 6.2376], [0.0, 0.0, 0.0], [-0.4481, -1.3984, 5.198], [1.435, 0.3111, 5.198], [-0.987, 1.0872, 5.198], [0.4481, 1.3984, 7.2772], [-1.435, -0.3111, 7.2772], [0.987, -1.0872, 7.2772]]}, "struck_atom_of_the_primitive_cell": 0, "supercell_in_primitive_vectors": [[0, 3, -2], [-2, 0, 3], [2, 1, 0]], "struck_atom_of_the_supercell": {"number": 0, "starts_at": [-4.844, -2.797, 10.396]}, "supercell_after_the_kick_of_81.0_eV": {"symbols": ["Al", "Al", "F", "F", "F", "F", "F", "F", "Al", "Al", "F", "F", "F", "F", "F", "F", "Al", "Al", "F", "F", "F", "F", "F", "F", "Al", "Al", "F", "F", "F", "F", "F", "F", "Al", "Al", "F", "F", "F", "F", "F", "F", "Al", "Al", "F", "F", "F", "F", "F", "F", "Al", "Al", "F", "F", "F", "F", "F", "F", "Al", "Al", "F", "F", "F", "F", "F", "F", "Al", "Al", "F", "F", "F", "F", "F", "F", "Al", "Al", "F", "F", "F", "F", "F", "F", "Al", "Al", "F", "F", "F", "F", "F", "F", "Al", "Al", "F", "F", "F", "F", "F", "F", "Al", "Al", "F", "F", "F", "F", "F", "F", "Al", "Al", "F", "F", "F", "F", "F", "F", "Al", "Al", "F", "F", "F", "F", "F", "F", "Al", "Al", "F", "F", "F", "F", "F", "F", "Al", "Al", "F", "F", "F", "F", "F", "F", "Al", "Al", "F", "F", "F", "F", "F", "F", "Al", "Al", "F", "F", "F", "F", "F", "F", "Al", "Al", "F", "F", "F", "F", "F", "F", "Al", "Al", "F", "F", "F", "F", "F", "F", "Al", "Al", "F", "F", "F", "F", "F", "F"], "cell": [[-7.2661, 9.7886, 4.1584], [-4.8441, -11.1869, 4.1584], [2.422, 4.1951, 12.4751]], "positions": [[-4.78, -2.56, 10.56], [-4.87, -2.78, 4.2], [-9.22, -6.99, 7.28], [-3.5, -2.52, 9.35], [-5.82, -1.76, 9.38], [-4.31, -1.25, 11.54], [-6.24, -3.15, 11.34], [-3.9, -3.84, 11.39], [-4.84, -5.6, 14.54], [-4.77, -5.8, 8.16], [-5.28, -6.98, 13.48], [-3.43, -5.17, 13.51], [-5.84, -4.5, 13.5], [-4.44, -4.24, 15.62], [-6.28, -5.93, 15.57], [-3.83, -6.71, 15.53], [-7.28, -1.39, 14.55], [-7.29, -1.38, 8.33], [-7.69, -2.79, 13.47], [-5.89, -1.07, 13.48], [-8.27, -0.29, 13.52], [-6.82, 0.01, 15.59], [-8.72, -1.73, 15.54], [-6.31, -2.48, 15.62], [-9.7, 2.8, 14.56], [-9.69, 2.81, 8.27], [-10.17, 1.44, 13.47], [-8.29, 3.14, 13.51], [-10.74, 3.94, 13.52], [-9.3, 4.2, 15.59], [-11.14, 2.47, 15.57], [-8.71, 1.71, 15.58], [-9.72, -0.05, 18.71], [-9.7, 0.0, 12.47], [-10.09, -1.4, 17.59], [-8.26, 0.3, 17.67], [-10.67, 1.08, 17.65], [-9.22, 1.37, 19.73], [-11.1, -0.37, 19.71], [-8.68, -1.12, 19.74], [-0.01, -0.01, 6.23], [0.02, -0.04, -0.05], [-0.46, -1.4, 5.2], [1.43, 0.33, 5.2], [-0.97, 1.08, 5.17], [0.43, 1.39, 7.27], [-1.46, -0.3, 7.27], [0.98, -1.1, 7.25], [-2.39, 1.36, 10.46], [-2.42, 1.38, 4.14], [-2.9, -0.03, 9.4], [-1.0, 1.7, 9.37], [-3.4, 2.45, 9.39], [-1.96, 2.78, 11.46], [-3.85, 1.15, 11.52], [-1.45, 0.21, 11.45], [-2.46, -1.33, 14.61], [-2.44, -1.39, 8.3], [-2.8, -2.66, 13.41], [-1.24, -0.34, 13.91], [-3.58, -0.23, 13.69], [-2.23, -0.15, 15.94], [-3.91, -1.83, 15.55], [-1.42, -2.47, 15.55], [-2.41, -4.29, 18.61], [-2.39, -4.13, 12.45], [-2.89, -5.61, 17.58], [-0.99, -3.93, 17.59], [-3.4, -3.12, 17.67], [-1.89, -2.92, 19.67], [-3.83, -4.55, 19.7], [-1.43, -5.34, 19.69], [-4.83, 5.59, 10.39], [-4.86, 5.58, 4.17], [-5.27, 4.19, 9.37], [-3.4, 5.88, 9.33], [-5.83, 6.68, 9.36], [-4.35, 6.99, 11.38], [-6.28, 5.27, 11.41], [-3.85, 4.5, 11.45], [-4.86, 2.85, 14.59], [-4.83, 2.79, 8.35], [-5.4, 1.48, 13.56], [-3.43, 3.11, 13.54], [-5.84, 3.92, 13.53], [-4.39, 4.24, 15.6], [-6.3, 2.52, 15.63], [-3.9, 1.75, 15.64], [-4.88, 0.02, 18.75], [-4.88, 0.12, 12.57], [-6.27, -0.32, 19.78], [-3.44, 0.44, 17.84], [-5.86, 1.08, 17.7], [-4.43, 1.39, 19.84], [-3.82, -1.04, 19.87], [-5.22, -1.4, 17.71], [-4.85, -2.8, 22.88], [-4.86, -2.82, 16.64], [-5.22, -4.17, 21.79], [-3.37, -2.38, 21.85], [-5.81, -1.7, 21.84], [-4.38, -1.39, 23.89], [-6.25, -3.12, 23.92], [-3.84, -3.88, 23.89], [-7.23, 7.03, 14.53], [-7.26, 6.99, 8.31], [-7.71, 5.6, 13.49], [-5.81, 7.2, 13.38], [-8.29, 8.04, 13.44], [-7.46, 7.79, 17.11], [-8.77, 6.63, 15.42], [-6.26, 5.95, 15.58], [-7.27, 4.21, 18.68], [-7.27, 4.22, 12.48], [-7.73, 2.79, 17.68], [-5.83, 4.51, 17.65], [-8.26, 5.27, 17.64], [-6.8, 5.61, 19.71], [-8.69, 3.88, 19.73], [-6.28, 3.13, 19.75], [-7.28, 1.41, 22.87], [-7.29, 1.4, 16.64], [-7.71, 0.0, 21.84], [-5.82, 1.73, 21.86], [-8.22, 2.5, 21.8], [-6.8, 2.79, 23.92], [-8.69, 1.11, 23.93], [-6.26, 0.31, 23.9], [0.02, 2.75, 14.49], [0.0, 2.78, 8.33], [-0.25, 1.54, 13.29], [1.51, 3.18, 13.57], [-0.99, 3.92, 13.54], [0.4, 4.15, 15.61], [-1.43, 2.32, 15.52], [1.01, 1.69, 15.57], [0.0, 0.0, 18.7], [-0.01, -0.28, 12.53], [-0.47, -1.42, 17.69], [1.43, 0.31, 17.67], [-1.0, 1.1, 17.72], [0.39, 1.39, 19.76], [-1.47, -0.33, 19.81], [0.96, -1.09, 19.75], [-2.43, 6.99, 14.56], [-2.43, 6.98, 8.31], [-2.87, 5.6, 13.52], [-0.98, 7.3, 13.54], [-3.4, 8.07, 13.5], [-6.66, 8.56, 15.17], [-3.86, 6.71, 15.6], [-1.44, 5.91, 15.61], [-2.42, 4.22, 18.72], [-2.41, 4.18, 12.49], [-2.84, 2.85, 17.65], [-0.97, 4.54, 17.71], [-3.39, 5.29, 17.67], [-1.97, 5.59, 19.78], [-3.85, 3.87, 19.77], [-1.46, 3.11, 19.76], [-4.82, 8.4, 18.73], [-4.84, 8.36, 12.45], [-5.18, 6.97, 17.74], [-3.35, 8.69, 17.72], [-5.74, 9.5, 17.68], [-4.35, 9.79, 19.78], [-6.26, 8.11, 19.78], [-3.84, 7.32, 19.8], [-4.85, 5.62, 22.88], [-4.85, 5.63, 16.64], [-5.27, 4.19, 21.86], [-3.41, 5.91, 21.86], [-5.85, 6.67, 21.82], [-4.42, 7.0, 23.92], [-6.29, 5.29, 23.9], [-3.85, 4.54, 23.92]]}}, "notes_on_the_results": {"doubts": ["At 74.0 eV a Al–F distance fell to 0.98 Å, where these PAW files put two free atoms' energy 2.8 eV (4% of the kick) under that with all electrons.", "At 81.0 eV a Al–F distance fell to 0.96 Å, where these PAW files put two free atoms' energy 3.3 eV (4% of the kick) under that with all electrons."]}, "run_times": ["r²SCAN relaxation of the crystal's own cell in VASP (8 atoms): 369 s on 16 vCPUs (Intel Xeon).", "r²SCAN relaxation in VASP (176 atoms): 437 s on 32 vCPUs (Intel Xeon).", "a leg of a r²SCAN trajectory in VASP, 48 runs (176 atoms): 507 to 6,020 s each on 32 vCPUs (AMD EPYC, Intel Xeon).", "r²SCAN relaxation after a trajectory, in VASP, 3 runs (176 atoms): 941 to 2,436 s each on 32 vCPUs (AMD EPYC, Intel Xeon).", "single points in VASP (r²SCAN, PBEsol, RPBE), 3 runs (176 atoms): 161 to 683 s each on 32 vCPUs (AMD EPYC, Intel Xeon).", "single point in VASP (r²SCAN), 7 runs (176 atoms): 243 to 824 s each on 32 vCPUs (AMD EPYC, Intel Xeon).", "single points in VASP (r²SCAN, HSE06), 3 runs (176 atoms): 1,071 to 1,565 s each on 32 vCPUs (AMD EPYC, Intel Xeon).", "r²SCAN single point in VASP, with Bader's charges by critic2 (176 atoms): 209 s on 32 vCPUs (AMD EPYC)."]}